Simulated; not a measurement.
{"formula": "RbDy(CO3)2", "space_group": "C2/c", "property": "refractive index and optical absorption", "method": {"name": "r²SCAN by independent particles, moved to HSE06's gap, without excitons, local fields, phonons or spin–orbit coupling", "program": "our DFT code", "known_error": "We have no test with 4f electrons held in the core, and in our tests on 54 other crystals with direct gaps over 1.2 eV, it missed the refractive index measured below the gap by 3% on average."}, "notes": ["Local fields, which are strong in a molecule or a molecular ion, would lower the index most along its bonds, and can halve the birefringence, though they hardly changed a carbonate's. The 4f electrons of Dy are held in the core, so every transition from or to them is missing, and the real crystal can absorb light below these onsets.", "The onsets share the error of HSE06's gap. In our tests on 19 crystals other than halides to which it gave over 6 eV, HSE06 missed the measured gap, mostly an edge of absorption, by 0.65 eV on average, and was usually too narrow.", "Coordinates of k are in the reciprocal axes of the conventional cell.", "The remaining notes are on the crystal's structure and ground state.", "Dy is calculated as trivalent, with its 4f electrons held in the core, so their moment and levels are left out. Its PAW file is pslibrary's, regenerated with an added f projector that was set by agreement with VASP.", "The gap in r²SCAN is usually too narrow, but the 4f levels that are left out, above all Pr's and Tb's, can really lie inside a wide gap, and make the real one narrower still."], "values": {"refractive_index_at_long_wavelengths": 1.64, "electronic_permittivity": 2.7, "refractive_index_at_589_nm": 1.66, "refractive_index_at_589_nm_by_polarisation": {"at 21° from c": 1.59, "along b": 1.68, "at 42° from a": 1.7}, "birefringence_at_long_wavelengths": 0.111, "birefringence_at_589_nm": 0.115, "abbe_number": 62, "onset_of_direct_absorption_at_1_per_μm_eV": 6.97, "onset_above_band_gap_eV": 0.68, "onset_of_direct_absorption_at_10_per_μm_eV": 7.66, "direct_absorption_at_589_nm_per_μm": 0, "efficiency_of_an_ideal_solar_cell_0.5_μm_thick_by_direct_absorption_percent": 0.0}, "structure": {"cell": {"a": 8.725, "b": 9.345, "c": 7.064, "beta": 110.82}, "sites": [["Rb", "4e", 0, 0.1096, 0.25], ["Dy", "4e", 0, 0.5952, 0.25], ["C", "8f", 0.2252, 0.3757, 0.247], ["O", "8f", 0.0824, 0.3803, 0.1006], ["O", "8f", 0.1731, 0.2237, 0.7396], ["O", "8f", 0.2461, 0.0234, 0.6218]], "relaxed_in": "r²SCAN", "starting_structure": "a calculated one from the Open Quantum Materials Database"}, "ground_state": {"method": "r²SCAN", "program": "our DFT code", "energy_above_hull_meV_per_atom": 0, "magnetic_order_without_4f_moments": "none"}, "notes_on_the_results": {"notes": ["Every transition is moved up by 1.28 eV, which makes the least direct gap 6.29 eV, as in HSE06. That is also its band gap.", "The transition across r²SCAN's least direct gap, at the zone-boundary point k = (0, 1, 0), is forbidden or nearly so: its Kane energy 2|p|²/m is under 0.01 eV. The first transition at that point whose mean Kane energy is 1 eV or more lies 1.11 eV higher.", "Direct absorption that is under 1 per μm, but can still matter in a thick piece, begins at the least direct gap of 6.29 eV.", "Some polarisation reaches 1 per μm at 6.66 eV, and at 7.22 eV all of them do, a spread of 0.56 eV. The first polarisation lies at 46° from c and the last at 17° from c, 64° apart.", "Up to 13 eV, the mean ε₂, smoothed by 0.1 eV, has a peak of 3.6 at 9.2 eV."]}, "run_times": {"this_property": ["Our DFT code, HSE06 single point with band energies (20 atoms, 18 k-points, bands at 4 k-points): 54 s on 16 vCPUs (Intel Xeon).", "Our DFT code, r²SCAN single point with independent-particle optics (20 atoms, 63 k-points, 133 bands, k·p interpolation between the k-points): 90 s on 4 vCPUs (Intel Xeon).", "Our DFT code, r²SCAN single point with independent-particle optics (20 atoms, 63 k-points, 1 k-point for the optics, 48 empty bands): 50 s on 4 vCPUs (Intel Xeon).", "Together these used 24 vCPU-minutes."]}}